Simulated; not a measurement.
{"formula": "Ca2Ti6O11N2", "space_group": "Cm", "property": "effective masses", "method": {"name": "r²SCAN without spin–orbit coupling or phonons, as the bare bands' conductivity masses, averaged over each edge's carriers at 300 K", "program": "The DFT code and BoltzTraP2 26.3.1", "known_error": "We have no test on bands as narrow as its holes', whose masses depend strongly on the functional, and whose real carriers often hop as small polarons, while in our tests the electrons' masses of 12 semiconductors were 8% off HSE06's."}, "notes": ["A carrier's mass is the harmonic mean over directions.", "The distance to the next band is the least at one k-point, among the states within 0.1 eV of the edge.", "Coordinates of k are in the reciprocal axes of the conventional cell.", "The remaining notes are on the crystal's structure and ground state.", "The gap in r²SCAN is typically 20 to 30% too narrow, by our tests."], "caution": "The crystal's structure or ground state is in some doubt; see the notes after the results.", "structure": {"cell": {"a": 14.83, "b": 3.759, "c": 9.346, "beta": 100.67}, "sites": [["Ca", "2a", 0, 0, 0], ["Ca", "2a", 0.0775, 0, 0.5565], ["Ti", "2a", 0.3097, 0, 1.0652], ["Ti", "2a", 0.364, 0, 0.396], ["Ti", "2a", 0.4071, 0, 0.7229], ["Ti", "2a", 0.6562, 0, 0.8992], ["Ti", "2a", 0.6907, 0, 0.2516], ["Ti", "2a", 0.7559, 0, 0.5687], ["O", "2a", 0.175, 0, 0.9337], ["O", "2a", 0.2331, 0, 0.2425], ["O", "2a", 0.3808, 0, 0.9273], ["O", "2a", 0.4073, 0, 0.2195], ["O", "2a", 0.469, 0, 0.5373], ["O", "2a", 0.5343, 0, 0.8268], ["O", "2a", 0.5942, 0, 0.1004], ["O", "2a", 0.6852, 0, 0.7164], ["O", "2a", 0.7761, 0, 1.0601], ["O", "2a", 0.8305, 0, 0.3934], ["O", "2a", 0.9002, 0, 0.73], ["N", "2a", 0.2953, 0, 0.5755], ["N", "2a", 0.6491, 0, 0.4253]], "relaxed_in": "r²SCAN", "starting_structure": "a calculated one from the Materials Project"}, "values": {"electron_mass_mₑ": 1.8, "electron_masses_by_direction_mₑ": {"along b": 0.75, "at 4° from the normal to the bc plane": 4.0, "at 4° from c": 12}, "electron_density_of_states_mass_mₑ": 2.7, "effective_density_of_conduction_states_at_300_K_per_cm3": 1.1e+20, "conduction_bottom_at": "zone-boundary point k = (1, 0, −0.5)", "distance_to_the_next_conduction_band_eV": 0.12, "hole_mass_mₑ": 6.9, "hole_masses_by_direction_mₑ": {"along b": 2.9, "at 13° from a": 18, "at 13° from the normal to the ab plane": 36}, "hole_density_of_states_mass_mₑ": 10, "effective_density_of_valence_states_at_300_K_per_cm3": 8.4e+20, "valence_top_at": "near k = (0, 0.33, 0)", "distance_to_the_next_valence_band_eV": 0.14}, "ground_state": {"method": "r²SCAN", "program": "dft", "energy_above_hull_meV_per_atom": 78, "magnetic_order": "none"}, "notes_on_the_results": {"notes": ["The remaining notes are on the crystal's structure and ground state.", "The crystal's relaxation moved far from the starting structure.", "Another structure of this formula, one from the Materials Project in space group Cm too but with its atoms arranged differently, lies 9 meV per atom below the crystal."]}, "run_times": {"this_property": ["r²SCAN single point with band energies, 5 runs (21 atoms, 36 k-points): from 19 s (bands at 69 k-points) to 71 s (bands at 320 k-points) on 16 vCPUs, summing to 3.9 min.", "r²SCAN single point with band energies (21 atoms, 36 k-points, bands at 1 k-point): 31 s on 4 vCPUs (Intel Xeon).", "BoltzTraP2, band interpolation and Boltzmann transport (21 atoms, 7 bands, 578 irreducible k-points): 6 s on 4 vCPUs (Intel Xeon).", "Together these used 65 vCPU-minutes."]}}